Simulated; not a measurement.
{"formula": "Ti2MoCo6Ni3", "space_group": "R3m", "property": "relaxed structure and formation energy", "method": {"name": "r²SCAN", "program": "dft", "known_error": "On magnetic metals in our tests, it missed measured formation enthalpies by 0.08 eV per atom and volumes by 2% on average. Its competing phases and elements may have used any of our builds. Put on one zero, their energies agreed within 0.13 meV per atom in nine of ten, but about one magnetic run in fifty ended in another state."}, "notes": ["A learned potential took the relaxation's first steps, and DFT finished it. No distortion of lower symmetry was looked for, except any that an order of spins or orbitals brings, so the crystal may be unstable against one.", "The hull is built from a list of measured and predicted phases of these elements, in the same method. Most of those were relaxed by a learned potential and then loosely by DFT, which in a few left the potential's cell as it was.", "In our tests the cohesive energies of 22 transition metals missed by 0.4 eV per atom on average, and a compound carries its elements' errors in proportion.", "The states at the Fermi level are averaged over about 0.1 eV.", "A label such as Ti1 counts that element's sites, in the structure's order.", "Our list of phases has no other structure of this formula, so none was compared.", "r²SCAN puts the magnetic metals Cr, Fe and Co too low in energy beside many of their compounds, so one that has been made can seem unstable, most of all where that element is among its competing phases. In our tests, the formation energies of CoSb, Co₂P, Zr₂Co, HfCo₂, FeGe, FeSi and Cr₃Si lay about 0.1 to 0.2 eV per atom above measured ones, but those of Pt's alloys with Cr or Fe (CrPt₃, FePt, FePt₃ and Fe₃Pt) lay about as far below.", "r²SCAN can give a metal moments that are too large, or that the real one lacks, and can choose the wrong order."], "structure": {"cell": {"a": 5.056, "c": 18.515}, "sites": [["Ti", "3a", 0, 0, 0], ["Ti", "3a", 0, 0, 0.2146], ["Mo", "3a", 0, 0, 0.4318], ["Co", "9b", 0.1593, 0.8407, 0.772], ["Co", "9b", 0.173, 0.827, 0.327], ["Ni", "9b", 0.1659, 0.8341, 0.5491]], "relaxed_in": "r²SCAN", "before_relaxation": {"source": "a calculated one, made by putting other elements into a structure from the Materials Project or the Crystallography Open Database and relaxing it with the learned potential PET-OMat", "space_group": "R3m", "cell": {"a": 5.098, "c": 18.512}, "sites": [["Ti", "3a", 0, 0, 0], ["Ti", "3a", 0, 0, 0.217], ["Mo", "3a", 0, 0, 0.4318], ["Co", "9b", 0.1603, 0.8397, 0.7729], ["Co", "9b", 0.1735, 0.8265, 0.3281], ["Ni", "9b", 0.1657, 0.8343, 0.5498]]}}, "values": {"formation_energy_eV_per_atom": -0.15, "energy_above_hull_meV_per_atom": 73, "cohesive_energy_eV_per_atom": 4.93, "band_gap_eV": 0.0, "states_at_fermi_level_per_eV_per_atom": 0.5, "unenhanced_sommerfeld_coefficient_mJ_per_K2_per_mol_of_atoms": 1.18, "density_g_per_cm3": 8.77, "volume_Å3_per_atom": 11.39, "magnetic_order": "ferromagnetic", "kind_of_order_is_decided_in_this_method": true, "net_moment_μB_per_formula_unit": 3.91, "dimensions_of_bonding": 3, "is_polar": true, "nearest_neighbours_Å": {"Co–Co": 2.42, "Mo–Co": 2.46, "Ti–Co": 2.48, "Co–Ni": 2.5, "Ti–Ni": 2.53}, "neighbours": {"Ti1": "9 Co (3 at 2.48 and 6 at 2.53 Å) and 3 Ni at 2.62 Å [anticuboctahedron]", "Ti2": "6 Ni at 2.53 Å and 6 Co (3 at 2.53 and 3 at 2.57 Å) [cuboctahedron]", "Mo": "9 Co (3 at 2.46 and 6 at 2.53 Å) and 3 Ni at 2.61 Å [anticuboctahedron]", "Co1": "6 Co (2 at 2.42, 2 at 2.50 and 2 at 2.64 Å), 2 Ti at 2.48 and 2.53 Å, 2 Ni at 2.50 Å and 2 Mo at 2.53 Å [anticuboctahedron]", "Co2": "6 Co (2 at 2.43, 2 at 2.50 and 2 at 2.62 Å), 1 Mo at 2.46 Å, 2 Ni at 2.51 Å and 3 Ti (2 at 2.53 and 1 at 2.57 Å) [anticuboctahedron]", "Ni": "4 Co (2 at 2.50 and 2 at 2.51 Å), 4 Ni (2 at 2.52 and 2 at 2.54 Å), 3 Ti (2 at 2.53 and 1 at 2.62 Å) and 1 Mo at 2.61 Å [cuboctahedron]"}, "shortest_distances_of_other_pairs_Å": {"Ti–Mo": 3.44, "Ti–Ti": 3.65}, "lowest_mixture_of_other_formulas": [{"formula": "Co", "share_of_atoms": 0.417}, {"formula": "TiNi3", "space_group": "P6_3/mmc", "share_of_atoms": 0.333, "formation_energy_eV_per_atom": -0.465, "structure_is_from": "the Materials Project"}, {"formula": "TiCo", "space_group": "Pm-3m", "share_of_atoms": 0.167, "formation_energy_eV_per_atom": -0.408, "structure_is_from": "the Materials Project"}, {"formula": "Mo", "share_of_atoms": 0.083}], "energy_above_that_mixture_meV_per_atom": 73}, "notes_on_the_results": {"notes": ["The formation energy is relative to ω-Ti (lower in r²SCAN than its usual form), bcc Mo, ferromagnetic fcc Co (lower in r²SCAN than its usual form) and ferromagnetic fcc Ni."]}, "run_times": {"relaxation_and_ground_state": ["The learned potential PET-OMat, first guess at the structure, which DFT may not use (12 atoms): 8 s on 4 vCPUs (AMD EPYC).", "r²SCAN single point (12 atoms, 108 k-points, spin-polarised): 64 s on 4 vCPUs (AMD EPYC).", "r²SCAN relaxation, 3 runs (spin-polarised): from 26 s (12 atoms, 320 k-points, 5 steps) to 61 s (24 atoms, 169 k-points, 4 steps) on 16 vCPUs (AMD EPYC), summing to 2.2 min.", "r²SCAN single point, 15 runs (12 atoms, light settings): from 19 s (320 k-points) to 3.0 min (320 k-points, spin-polarised) on 4 vCPUs (AMD EPYC), summing to 17 min.", "r²SCAN single point, 56 runs (spin-polarised): from 19 s (24 atoms, 200 k-points, light settings) to 64 s (12 atoms, 320 k-points, light settings) on 16 vCPUs (AMD EPYC), summing to 32 min.", "r²SCAN single point with band energies (12 atoms, 800 k-points, bands at 168 k-points, spin-polarised): 43 s on 16 vCPUs (AMD EPYC).", "Together these used 10 vCPU-hours."]}}